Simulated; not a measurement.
{"formula": "BaSnO3", "space_group": "Pm-3m", "property": "lattice thermal conductivity", "of": {"temperature_K": 600}, "method": {"name": "the phonons' Boltzmann equation with three-phonon, four-phonon and isotope scattering, and wave-like tunnelling between branches, on forces from r²SCAN", "program": "The DFT code, phono3py 4.13 and FourPhonon 1.3, with our own scripts for the force constants", "known_error": "In our test of r²SCAN near 300 K on 7 crystals with such strongly damped phonons, it was typically a factor of 1.4 from the measured value, and mostly too low."}, "notes": ["The conductivity is a mean over directions, for the perfect lattice as it is at 0 K, whether or not that survives to this temperature.", "The force constants were fitted to the forces in 74 randomly displaced supercells, with Born charges found by perturbation theory with r²SCAN.", "The strongest bonds set the cubic forces' share, which says little of a loosely held atom.", "The carriers' medians are weighted by the heat that each mode carries, and that of the free path needn't be the product of the other two. These medians follow whichever modes still carry the heat, so more scattering can raise them.", "Branches are counted from the lowest at each wavevector.", "The phonons' mesh has 2,197 wavevectors, and a listed mode's share of the heat is that of all its equivalent wavevectors together. The modes nearest Γ also stand for the longer waves that the mesh misses, so their shares, and those of the lowest frequencies, depend on the mesh. The four-phonon rates are sampled at random, so the lifetime and share of a mode that is scattered mostly that way can be far off.", "Tunnelling between branches is in the conductivity, and is left out of the shares of the heat and of the medians. Tunnelling isn't calculated again for any figure in grains, with one isotope or without four-phonon scattering.", "The grains' walls are taken to scatter every phonon.", "Wavevectors q are in the reciprocal axes of the conventional cell.", "The values leave out spin–orbit coupling.", "The remaining notes are on the crystal's structure and ground state.", "The gap of an oxide of Zn, Cd, In or tetravalent Sn in r²SCAN is often half the real one."], "caution": "Some of these results are doubtful; see the notes after them.", "values": {"conductivity_W_per_m_K": 4.0, "isotopically_pure_conductivity_W_per_m_K": 4.0, "conductivity_in_100_nm_grains_W_per_m_K": 3.3, "lattice_thermal_diffusivity_mm2_per_s": 1.4, "isochoric_heat_capacity_MJ_per_m3_K": 2.78, "heat_carriers": {"median_free_path_nm": 6.6, "median_speed_km_per_s": 3.3, "median_lifetime_ps": 2.9, "percent_of_heat_capacity_that_carries_half_the_heat": 2.3}, "frequency_below_which_heat_is_carried_cm-1": {"50%": 90, "90%": 293}, "percent_of_heat_by_frequency_cm-1": {"0 to 100": 53, "100 to 200": 26, "200 to 300": 11, "300 to 400": 3, "400 to 500": 0, "500 to 600": 5, "over 600": 1}, "percent_of_heat_by_branch": {"1": 15, "2": 18, "3": 24, "4": 6, "5": 9, "6": 8, "7 to 15": 21}, "modes_that_carry_the_most_heat": [{"branch": 3, "at": "q = (1/13, 0, 0)", "equivalent_wavevectors": 6, "frequency_cm-1": 39, "speed_km_per_s": 6.1, "lifetime_ps": 21, "percent_of_heat": 6.3}, {"branch": 3, "at": "q = (1/13, 1/13, 0)", "equivalent_wavevectors": 12, "frequency_cm-1": 55, "speed_km_per_s": 5.9, "lifetime_ps": 11, "percent_of_heat": 5.5}, {"branch": 2, "at": "q = (1/13, 1/13, 0)", "equivalent_wavevectors": 12, "frequency_cm-1": 33, "speed_km_per_s": 3.6, "lifetime_ps": 19, "percent_of_heat": 3.5}, {"branch": 3, "at": "q = (2/13, 1/13, 0)", "equivalent_wavevectors": 24, "frequency_cm-1": 83, "speed_km_per_s": 5.0, "lifetime_ps": 5.9, "percent_of_heat": 3.2}, {"branch": 1, "at": "q = (1/13, 0, 0)", "equivalent_wavevectors": 6, "frequency_cm-1": 24, "speed_km_per_s": 3.7, "lifetime_ps": 28, "percent_of_heat": 3.1}, {"branch": 2, "at": "q = (1/13, 0, 0)", "equivalent_wavevectors": 6, "frequency_cm-1": 24, "speed_km_per_s": 3.7, "lifetime_ps": 28, "percent_of_heat": 3.1}, {"branch": 3, "at": "q = (1/13, 1/13, 1/13)", "equivalent_wavevectors": 8, "frequency_cm-1": 67, "speed_km_per_s": 5.8, "lifetime_ps": 9.6, "percent_of_heat": 2.7}, {"branch": 3, "at": "q = (2/13, 1/13, 1/13)", "equivalent_wavevectors": 24, "frequency_cm-1": 90, "speed_km_per_s": 4.8, "lifetime_ps": 4.5, "percent_of_heat": 2.2}], "heat_capacity_weighted_anharmonic_linewidth_percent_of_frequency": 5.5, "cubic_forces_at_classical_thermal_displacements_percent_of_harmonic": 21, "four_phonon_percent_of_heat_carrying_phonons_scattering": 19, "tunnelling_percent_of_conductivity": 10}, "structure": {"cell": {"a": 4.131}, "sites": [["Ba", "1a", 0, 0, 0], ["Sn", "1b", 0.5, 0.5, 0.5], ["O", "3c", 0, 0.5, 0.5]], "relaxed_in": "r²SCAN", "starting_structure": "a measured one from the Crystallography Open Database"}, "measured": ["The measured thermal conductivity of the lattice is 13.2 W/(m K), at 300 K, by the 3ω method, on a single crystal (quoted by Chen et al., The Journal of Physical Chemistry C, 2018).", "Defects scatter too, so a real sample's value tends to lie below a perfect crystal's."], "ground_state": {"method": "r²SCAN", "program": "dft", "energy_above_hull_meV_per_atom": 0, "magnetic_order": "none"}, "notes_on_the_results": {"notes": ["The conductivity would be 26% higher without four-phonon scattering, and 2% lower in the relaxation-time approximation.", "Our own correction for the longest sound waves, which phono3py's mesh samples poorly, gives 9% of the conductivity.", "At 600 K its phonons are strongly damped. Heat then also shifts their frequencies, which is left out, and can change the value by a third or more.", "A separate calculation of its harmonic spectrum, by frozen waves, found no imaginary mode at its own wavevectors."]}, "run_times": {"this_property": ["Drawing of randomly displaced supercells: 1 s on 4 vCPUs (AMD EPYC).", "r²SCAN single point, 74 runs: from 7 s (20 atoms, 18 k-points) to 24 s (30 atoms, 18 k-points) on 4 vCPUs (AMD EPYC), summing to 17 min.", "r²SCAN single point, 4 runs (30 atoms): from 12 s to 18 s (both of those: 36 k-points) on 16 vCPUs (AMD EPYC), summing to 57 s.", "r²SCAN DFPT permittivity and Born charges with their ground state (5 atoms, 256 k-points, 256-point k-mesh for the field's response in a reduced basis): 2.1 min on 4 vCPUs (Intel Xeon).", "phono3py and FourPhonon, phonon Boltzmann transport with three-phonon scattering and randomly sampled four-phonon processes, after a fit of force constants to given forces (5 atoms, 2,197 three-phonon q-points): 71 s on 16 vCPUs (AMD EPYC).", "Together these used 1.8 vCPU-hours."]}}